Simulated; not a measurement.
{"title": "Ga dissolved in C49 TiSi₂", "series": ["Ga in silicides, between the sites", "Ga in silicides, on a metal's site", "Ga in silicides, on a non-metal's site", "Guests in C49 TiSi₂, between the sites", "Guests in C49 TiSi₂, on the Si site", "Guests in C49 TiSi₂, on the Ti site"], "method": "Plane-wave PAW DFT in our DFT code, in a neutral periodic cell of the ideal crystal, of fixed size, at 0 K, with no zero-point energy or spin–orbit coupling. The learned potential PET-OMat-S 1.0 proposed starting structures, and gives none of the values. r²SCAN relaxed them with quicker settings: a 2×2×2 k-mesh, a smearing of 0.2 eV, coarser grids, larger cores for a host's late metals, and plane waves that fade out around 390 eV. r²SCAN's energies are single points at those structures, on a 5×5×5 mesh (interpolated from a coarser one) with that cutoff at 390 eV and a search for lower electronic and magnetic states, and are extrapolated from a smearing of 0.1 eV to none. PBEsol, RPBE and optB86b-vdW gave single points on the coarse mesh, with spin only where r²SCAN has moments and with those structures stretched to each one's own lattice, and take r²SCAN's correction for the mesh.", "definitions": "A solution energy is that of putting one guest atom in the crystal, and is positive where that costs energy. The guest comes from orthorhombic (α) Ga. A removed host atom goes to a reservoir at either of two limits. Each is where the host meets that pure element (hexagonal close-packed Ti; diamond-cubic Si) or, if that comes first, where the other element's vacancies cost nothing. Each method has its own limits, which are named as in r²SCAN. These are outer bounds, which ignore antisites, the host's other compounds and any that the guest would form. A relaxation volume is by how much the defect would swell the crystal at a fixed shape (which the bulk modulus also assumes), from the cell's pressure. The strain energy is roughly what that swelling would take off the solution energy, and hasn't been taken off. A route's highest saddle includes the making of any vacancy, and so is its activation energy in equilibrium, along its easiest direction. Routes and sites that aren't listed aren't compared, and may be lower.", "known_errors": "These solution energies haven't been checked against measurements. Interstitials' barriers in compounds haven't been checked against measurements. In compounds, activation energies were on average 51% off the measured ones, and 9 of 10 were too high. That misses our mark for the values. In tests, a final mesh 1.6 times as dense moved 9 solution energies by 0.03 eV on average (0.9% of their size, and 0.06 eV at most). Cells of twice the size moved 15 solution energies by 0.05 eV on average (1.4% of their size, and 0.19 eV at most). VASP in our DFT code's place moved 9 solution energies by 0.01 eV on average (0.3% of their size, and 0.03 eV at most).", "host": {"name": "C49 TiSi₂", "structure": "ZrSi₂ type (C49)", "space_group": "Cmcm (63)", "r²SCAN lattice constants, Å": [3.527, 13.514, 3.565], "r²SCAN bulk modulus, GPa": 139, "supercell": "120 sites, at least 13.2 Å from their images", "formation energy, eV per atom": {"r²SCAN": -0.55, "PBEsol": -0.67, "RPBE": -0.52, "optB86b-vdW": -0.57}, "r²SCAN mean Bader charges, e": {"Ti": 1.25, "Si": -0.62}, "r²SCAN chemical potentials, in eV from the pure elements'": {"Ti-rich (where Si vacancies cost nothing)": {"Ti": -0.25, "Si": -0.71}, "Si-rich": {"Ti": -1.66, "Si": 0.0}}}, "sites": {"on the Ti site": {"solution energy, eV": {"against pure Ti": {"r²SCAN": 4.96, "PBEsol": 4.56, "RPBE": 4.34, "optB86b-vdW": 4.51}, "Ti-rich (where Si vacancies cost nothing)": {"r²SCAN": 4.72, "PBEsol": 4.56, "RPBE": 4.15, "optB86b-vdW": 4.51}, "Si-rich": {"r²SCAN": 3.3, "PBEsol": 2.54, "RPBE": 2.77, "optB86b-vdW": 2.81}}, "agreement": "r²SCAN, PBEsol, RPBE and optB86b-vdW put its value against pure Ti from 4.34 to 4.96 eV, a spread of 13% of r²SCAN's value.", "in r²SCAN": {"guest's nearest atoms' distances, Å": {"Si": [2.57, 2.58, 2.59, 2.59, 2.7, 2.71, 2.73, 2.73, 2.77, 2.77], "Ti": [3.25, 3.28]}, "guest's Bader charge, e": 0.39, "guest's Bader volume, Å³": 12.6, "guest's moment, μB": 0.0, "relaxation volume, Å³": 6.7, "those distances in the perfect crystal, Å": {"Si": [2.58, 2.58, 2.58, 2.58, 2.66, 2.66, 2.66, 2.66, 2.81, 2.81], "Ti": [3.31, 3.31]}, "guest's distance from the site, Å": 0.06, "largest move of a host atom, Å": 0.04, "strain energy of the fixed cell, eV": 0.01, "atoms around the guest (x y z from it, Å)": "Si 1.79 0.53 1.78; Si -1.79 0.53 1.77; Si 1.78 0.53 -1.81; Si -1.78 0.53 -1.81; Si 0.00 -2.02 1.79; Si 0.00 -2.01 -1.83; Si 1.81 -2.04 -0.02; Si -1.81 -2.04 -0.02; Si 1.78 2.13 -0.02; Si -1.78 2.13 -0.02; Ti 0.00 2.73 1.77; Ti 0.00 2.73 -1.81"}}, "on the Si site": {"solution energy, eV": {"against pure Si": {"r²SCAN": -0.03, "PBEsol": 0.14, "RPBE": 0.07, "optB86b-vdW": 0.05}, "Ti-rich (where Si vacancies cost nothing)": {"r²SCAN": -0.74, "PBEsol": -0.87, "RPBE": -0.62, "optB86b-vdW": -0.8}, "Si-rich": {"r²SCAN": -0.03, "PBEsol": 0.14, "RPBE": 0.07, "optB86b-vdW": 0.05}}, "agreement": "r²SCAN, PBEsol, RPBE and optB86b-vdW put its value against pure Si from -0.03 to 0.14 eV, and differ on its sign.", "in r²SCAN": {"guest's nearest atoms' distances, Å": {"Si": [2.53, 2.53, 2.53, 2.53, 3.1, 3.1, 3.13, 3.13], "Ti": [2.7, 2.7, 2.71, 2.71]}, "guest's Bader charge, e": -0.2, "guest's Bader volume, Å³": 14.7, "guest's moment, μB": 0.0, "relaxation volume, Å³": 2.1, "those distances in the perfect crystal, Å": {"Si": [2.51, 2.51, 2.51, 2.51, 3.13, 3.13, 3.15, 3.15], "Ti": [2.66, 2.66, 2.66, 2.66]}, "guest's distance from the site, Å": 0.01, "largest move of a host atom, Å": 0.05, "strain energy of the fixed cell, eV": 0.0, "atoms around the guest (x y z from it, Å)": "Si 1.78 0.01 1.80; Si 1.78 0.01 -1.80; Si -1.78 0.01 -1.80; Si -1.78 0.02 1.80; Ti 1.80 2.02 0.00; Ti -1.80 2.02 0.00; Ti 0.00 -2.01 1.82; Ti 0.00 -2.01 -1.82; Si -1.75 -2.56 0.00; Si 1.75 -2.56 0.00; Si 0.00 2.58 1.77; Si 0.00 2.58 -1.77", "each Wyckoff site's energy over the lowest, with the quicker settings, eV": [["4c", 0.01], ["4c", 0.0]]}}, "added, as an interstitial": {"solution energy, eV": {"r²SCAN": 4.29, "PBEsol": 4.32, "RPBE": 4.13, "optB86b-vdW": 4.24}, "agreement": "r²SCAN, PBEsol, RPBE and optB86b-vdW put it from 4.13 to 4.32 eV, a spread of 4% of r²SCAN's value.", "in r²SCAN": {"form": "The guest is on a site of Si, 0.31 Å from its centre. An atom of Si (4.1 Å from the guest) lies off the sites, 2.21 Å from an atom of Si.", "guest's nearest atoms' distances, Å": {"Si": [2.33, 2.48, 2.89, 2.9, 2.9, 3.0], "Ti": [2.54, 2.54, 2.65, 2.65]}, "guest's moment, μB": 0.0, "relaxation volume, Å³": 22.6, "atoms around the guest (x y z from it, Å)": "Si 0.00 1.42 -1.84; Si 0.00 1.82 1.68; Ti 1.80 -0.33 1.76; Ti -1.80 -0.33 1.76; Ti 1.80 -0.37 -1.90; Ti -1.80 -0.37 -1.90; Si 0.00 -2.31 1.73; Si -1.76 -2.30 -0.07; Si 1.76 -2.30 -0.07; Si 0.00 -2.34 -1.87; Ti -1.74 2.54 -0.12; Ti 1.74 2.54 -0.12", "strain energy of the fixed cell, eV": 0.13}}}, "compared": {"Ti-rich (where Si vacancies cost nothing)": {"lowest of these sites": {"r²SCAN": "Si site", "PBEsol": "Si site", "RPBE": "Si site", "optB86b-vdW": "Si site"}, "each route's highest saddle over the guest on its lowest site, eV": {"as an interstitial": {"r²SCAN": 6.15, "PBEsol": 6.29, "RPBE": 5.78, "optB86b-vdW": 6.13}, "by Si vacancies": {"r²SCAN": 0.94, "PBEsol": 0.84, "RPBE": 0.76, "optB86b-vdW": 0.72}}, "lowest of these routes": {"r²SCAN": "by Si vacancies", "PBEsol": "by Si vacancies", "RPBE": "by Si vacancies", "optB86b-vdW": "by Si vacancies"}}, "Si-rich": {"lowest of these sites": {"r²SCAN": "Si site", "PBEsol": "Si site", "RPBE": "Si site", "optB86b-vdW": "Si site"}, "each route's highest saddle over the guest on its lowest site, eV": {"as an interstitial": {"r²SCAN": 5.45, "PBEsol": 5.29, "RPBE": 5.09, "optB86b-vdW": 5.28}, "by Si vacancies": {"r²SCAN": 1.65, "PBEsol": 1.85, "RPBE": 1.45, "optB86b-vdW": 1.57}}, "lowest of these routes": {"r²SCAN": "by Si vacancies", "PBEsol": "by Si vacancies", "RPBE": "by Si vacancies", "optB86b-vdW": "by Si vacancies"}}}, "run_times": ["r²SCAN relaxation of the perfect supercell, in our DFT code (120 atoms): 64 s on 16 vCPUs (AMD EPYC).", "r²SCAN single points at the full cutoff, on the fine mesh with a search for lower electronic states, and on the coarse mesh, in our DFT code, 15 runs (120 to 121 atoms): 25 to 37 s each on one H100.", "single points in PBEsol, RPBE, optB86b-vdW, in our DFT code, 4 runs (120 to 121 atoms): 10 to 51 s each on one H100.", "relaxations of a reference crystal or molecule in each functional, in our DFT code, 8 runs (2 to 8 atoms): 5 to 217 s each on 8 vCPUs (AMD EPYC, Intel Xeon).", "a search for single sites' forms with the learned potential PET-OMat-S 1.0, which only proposes structures, 2 runs (120 atoms): 47 to 75 s each on 4 vCPUs (Intel Xeon).", "r²SCAN relaxations of one site, in our DFT code, 2 runs (120 atoms): 119 to 128 s each on 8 vCPUs (AMD EPYC 9755, Intel Xeon 6975P-C).", "a search for forms and paths with the learned potential PET-OMat-S 1.0, which only proposes structures (121 atoms): 1,068 s on 8 vCPUs (AMD EPYC).", "a stretch of the search for the lowest path, which is many r²SCAN relaxations and elastic bands, in our DFT code (121 atoms): 333 s on one H100."]}